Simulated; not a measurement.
{"formula": "La6Rh2N", "space_group": "P2_1/c", "property": "electric field gradients and quadrupole couplings", "method": {"name": "r²SCAN", "program": "dft", "known_error": "In our tests on 74 crystals, none a known magnet or with a U, 83 quadrupole couplings lay typically 10% from the measured ones, but small ones can be far off, and in four salts with nearly degenerate d orbitals Fe's Mössbauer splittings were mostly 1.6 to 3 times too large."}, "notes": ["The gradients are for atoms at rest. Vzz is the tensor's principal value of largest size. A coupling is the size of eQVzz/h, for the isotope's tabulated quadrupole moment Q (Stone, IAEA, INDC(NDS)-0833, 2021). A site's number counts its element's sites in the structure's order.", "At La1, La2, La3 and Rh, a coarser mesh of k-points may change the gradient by up to a quarter, or by 0.04 × 10²¹ V/m² where it is small.", "The gradients are those of the magnetic state, whose order, uneven filling of the orbitals or slight distortion can give a site a gradient or an asymmetry that the structure's symmetry forbids. Where it makes a site's atoms differ, the largest is given. An NQR line leaves out the hyperfine field of that order, which would split it."], "caution": "Some of these results are doubtful; see the notes after them.", "values": {"sites": {"La1": {"Vzz_1e21_V_per_m2": -12.5, "asymmetry": 0.91, "isotope": "139La", "quadrupole_coupling_size_MHz": 62.3, "highest_NQR_line_MHz": 12.2}, "La2": {"Vzz_1e21_V_per_m2": -15.7, "asymmetry": 0.63, "isotope": "139La", "quadrupole_coupling_size_MHz": 78.1, "highest_NQR_line_MHz": 16.0}, "La3": {"Vzz_1e21_V_per_m2": -15.8, "asymmetry": 0.47, "isotope": "139La", "quadrupole_coupling_size_MHz": 78.5, "highest_NQR_line_MHz": 16.4}, "Rh": {"Vzz_1e21_V_per_m2": 14.5, "asymmetry": 0.23}, "N": {"Vzz_1e21_V_per_m2": -0.85, "asymmetry": 0.12, "Vzz_axis": "at 14° to its shortest bond (to La)", "isotope": "14N", "quadrupole_coupling_size_MHz": 0.419, "highest_NQR_line_MHz": 0.327}}}, "structure": {"cell": {"a": 6.777, "b": 7.302, "c": 12.038, "beta": 122.42}, "sites": [["La", "4e", 0.1065, 0.1864, 0.4376], ["La", "4e", 0.2524, 0.6593, 0.4355], ["La", "4e", 0.3562, 0.0561, 0.2366], ["Rh", "4e", 0.1961, 0.1064, 0.7418], ["N", "2a", 0, 0, 0]], "relaxed_in": "r²SCAN", "starting_structure": "a calculated one from the Alexandria database"}, "ground_state": {"method": "r²SCAN", "program": "dft", "energy_above_hull_meV_per_atom": 27, "magnetic_order": "ferromagnetic", "kind_of_order_is_decided_in_this_method": false}, "notes_on_the_results": {"notes": ["Among the atoms of N, Vzz lies along 2 different directions.", "By Löwdin's projections, N's p orbital along the axis of Vzz holds 1.37 electrons, and the two across it 1.36 each on average. These counts move charge from anions to cations, so they compare only between sites with like neighbours, and to about 0.03 electron. In our tests an imbalance of under 0.2 electron followed the gradient poorly.", "Where the asymmetry is near 1, Vzz's sign and axis say little.", "The remaining notes are on the crystal's structure and ground state.", "The magnetic order is undecided, since the lowest states are too close to rank with confidence. DFT often gives a metal weak moments that the real one lacks, so this one's may not be real."]}, "run_times": {"this_property": ["r²SCAN single point with electric field gradients, 2 runs (18 atoms, spin-polarised): 2.3 min (200 k-points) and 4.5 min (400 k-points) on 16 vCPUs (AMD EPYC).", "r²SCAN single point (18 atoms, 200 k-points, spin-polarised): 3.2 min on 16 vCPUs (AMD EPYC).", "Together these used 2.7 vCPU-hours."]}}